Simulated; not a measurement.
{"formula": "MnTiO3", "space_group": "R-3", "property": "the optical frequencies, with the atoms that move in each", "method": {"name": "lattice dynamics at Γ, starting from the crystal as relaxed in PBE", "program": "our DFT code", "run_in": "PBE", "as_run": ["Our DFT code calculated the vibrations at Γ by perturbation theory in PBE, for the relaxed crystal, in its magnetic order."], "in_general": "The harmonic frequencies at the zone centre of the primitive cell are calculated in the ground state's own method and magnetic order, for a metal or an insulator. They leave out the longitudinal shift, anharmonicity and the rest of the zone, so they can't show that a crystal is stable. Against 15 or more crystals' measurements, r²SCAN's and HSE06's highest frequency was typically 2 or 3% off, more if soft. Our DFT code gives the force constants, or VASP the forces on displaced atoms, from which our own scripts take them. The scripts impose the crystal's symmetry and the acoustic sum rule, and find the modes."}, "notes": ["Our DFT code calculated the vibrations at Γ by perturbation theory in PBE, for the relaxed crystal, in its magnetic order."], "structure": {"cell": {"a": 5.137, "c": 14.322}, "sites": [["Mn", "6c", 0, 0, 0.1429], ["Ti", "6c", 0, 0, 0.3536], ["O", "18f", 0.0148, 0.3716, 0.9218]], "relaxed_in": "PBE", "starting_structure": "a measured one from the Crystallography Open Database"}, "values": {"lowest_optical_vibration_at_Γ_in_cm⁻¹": 149, "highest_vibration_at_Γ_without_the_longitudinal_shift_in_cm⁻¹": 625}, "notes_on_the_results": {"notes": ["Optical vibrations at Γ in cm⁻¹, each with the element that has the largest share of its kinetic energy: 149 (90% Mn), 173 (×2, 91% Mn), 193 (×2, 57% Mn), 201 (54% Mn), 224 (89% Ti), 246 (×2, 93% O), 260 (×2, 72% O), 303 (×2, 49% Ti), 342 (76% O), 345 (99% O), 378 (×2, 91% O), 433 (×2, 69% O), 438 (54% O), 441 (99% O), 477 (×2, 86% O), 557 (×2, 85% O), 605 (99% O), 625 (94% O). In a polar crystal these are the transverse frequencies.", "Each element's frequency in cm⁻¹, if one of its atoms moved in every primitive cell, all in step, with the other atoms held, as a root mean square over sites and directions: Mn 178, Ti 318 and O 409. The root mean square of all the frequencies at Γ, with the three acoustic ones as zero, is 356 cm⁻¹."]}, "run_times": {"this_calculation": ["Our DFT code, PBE DFPT Γ-point phonons with their ground state (10 atoms, 6×6×6 k-mesh, spin-polarised): 1.8 min on 16 vCPUs (AMD EPYC)."]}}